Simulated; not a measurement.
{"formula": "Ca3LaV4O12", "space_group": "Pm", "property": "relaxed structure and formation energy", "method": {"name": "r²SCAN+U (U = 1 eV on V)", "program": "dft", "known_error": "On oxides and halides with a U in our tests, it missed measured formation enthalpies by 0.03 eV per atom and volumes by 1% on average. Its competing phases and elements may have used any of our builds. Put on one zero, their energies agreed within 0.13 meV per atom in nine of ten, but about one magnetic run in fifty ended in another state."}, "notes": ["A learned potential took the relaxation's first steps, and DFT finished it. No distortion of lower symmetry was looked for, except any that an order of spins or orbitals brings, so the crystal may be unstable against one.", "The hull is built from a list of measured and predicted phases of these elements, in the same method. Most of those were relaxed by a learned potential and then loosely by DFT, which in a few left the potential's cell as it was.", "The energies of the metals with a U, and of O₂, F₂ and Cl₂, each have a shift that is fitted to measured formation enthalpies.", "The states at the Fermi level are averaged over about 0.1 eV.", "A label such as Ca1 counts that element's sites, in the structure's order.", "The formation energy is relative to fcc Ca, double hcp La, V's fitted energy and O₂'s fitted energy.", "Our list of phases has no other structure of this formula, so none was compared.", "r²SCAN+U can choose the wrong magnetic order, or give one to a crystal that really has none.", "A U can give moments to a compound with one d electron that really has none, as it does the metal SrVO₃, and VO₂, whose ions really pair."], "caution": "Some of these results are doubtful; see the notes after them.", "values": {"formation_energy_eV_per_atom": -3.033, "energy_above_hull_meV_per_atom": 0, "band_gap_eV": 0.0, "states_at_fermi_level_per_eV_per_atom": 0.08, "unenhanced_sommerfeld_coefficient_mJ_per_K2_per_mol_of_atoms": 0.19, "density_g_per_cm3": 4.9, "volume_Å3_per_atom": 11.1, "magnetic_order": "antiferromagnetic", "kind_of_order_is_decided_in_this_method": true, "net_moment_μB_per_formula_unit": 0.0, "dimensions_of_bonding": 3, "is_polar": true, "nearest_neighbours_Å": {"V–O": 1.87, "Ca–O": 2.33, "La–O": 2.4}, "neighbours": {"Ca1": "10 O (8 at 2.34 to 2.63 and 2 at 2.96 to 3.05 Å) [2 more O at 3.20 Å]", "Ca2": "12 O at 2.33 to 3.13 Å [distorted CaO₁₂ cuboctahedron]", "Ca3": "10 O at 2.35 to 3.02 Å [2 more O at 3.19 Å]", "La": "10 O at 2.40 to 2.98 Å [2 more O at 3.15 Å]", "V1 and V2": "6 O at 1.87 to 2.01 Å [VO₆ octahedron]", "O1 and O2": "2 V at 1.93 Å (156 to 157° apart) and 4 Ca (2 at 2.33 to 2.46 and 2 at 2.96 to 3.05 Å)", "O3": "2 V at 2.01 Å (159° apart), 1 Ca at 2.35 Å and 2 La at 2.57 and 2.85 Å", "O4": "2 V at 2.00 Å (161° apart), 2 La at 2.40 and 2.98 Å and 2 Ca at 2.43 and 2.98 Å", "O5 and O8": "2 V at 1.87 to 1.98 Å (159° apart), 2 Ca at 2.42 to 2.64 Å and 1 La at 2.44 to 2.68 Å", "O6": "2 V at 1.87 and 1.98 Å (160° apart) and 3 Ca (1 at 2.42, 1 at 2.59 and 1 at 2.71 Å)", "O7": "2 V at 1.90 and 1.99 Å (155° apart), 2 Ca at 2.39 and 2.70 Å and 1 La at 2.64 Å"}, "shortest_distances_of_other_pairs_Å": {"Ca–V": 3.13, "La–V": 3.23, "Ca–La": 3.72, "Ca–Ca": 3.75, "V–V": 3.77}, "lowest_mixture_of_other_formulas": [{"formula": "CaVO3", "space_group": "P2_1/c", "share_of_atoms": 0.5, "formation_energy_eV_per_atom": -2.946, "structure_is_from": "the Materials Project"}, {"formula": "CaLaV2O6", "space_group": "Pmn2_1", "share_of_atoms": 0.5, "formation_energy_eV_per_atom": -3.116, "structure_is_by_analogy": true}], "energy_above_that_mixture_meV_per_atom": -2}, "structure": {"cell": {"a": 5.357, "b": 7.726, "c": 5.362, "beta": 90}, "sites": [["Ca", "1a", 0, 0, 0], ["Ca", "1a", 0.4921, 0, 0.5038], ["Ca", "1b", 0.5023, 0.5, 0.5664], ["La", "1b", 0.9923, 0.5, 0.0583], ["V", "2c", 0.4956, 0.2441, 0.034], ["V", "2c", 0.9964, 0.2444, 0.5339], ["O", "1a", 0.5666, 0, 0.0592], ["O", "1a", 0.9247, 0, 0.5476], ["O", "1b", 0.0651, 0.5, 0.5314], ["O", "1b", 0.4384, 0.5, 0.0145], ["O", "2c", 0.2021, 0.2166, 0.2559], ["O", "2c", 0.2848, 0.2131, 0.7604], ["O", "2c", 0.704, 0.2874, 0.3131], ["O", "2c", 0.7847, 0.2771, 0.8124]], "relaxed_in": "r²SCAN+U (U = 1 eV on V)", "before_relaxation": {"source": "a guess, made by putting other elements into another crystal's structure, and relaxing or resizing it with learned potentials", "space_group": "Pm", "cell": {"a": 5.364, "b": 7.627, "c": 5.406, "beta": 90.65}, "sites": [["Ca", "1a", 0, 0, 0], ["Ca", "1a", 0.485, 0, 0.5024], ["Ca", "1b", 0.5021, 0.5, 0.5719], ["La", "1b", 0.99, 0.5, 0.0636], ["V", "2c", 0.4934, 0.2438, 0.0367], ["V", "2c", 0.9941, 0.2443, 0.5367], ["O", "1a", 0.561, 0, 0.0576], ["O", "1a", 0.9251, 0, 0.5419], ["O", "1b", 0.0639, 0.5, 0.5346], ["O", "1b", 0.4349, 0.5, 0.0153], ["O", "2c", 0.2068, 0.2165, 0.2509], ["O", "2c", 0.2752, 0.2113, 0.7559], ["O", "2c", 0.7093, 0.2891, 0.3198], ["O", "2c", 0.7769, 0.2779, 0.8198]]}}, "notes_on_the_results": {"notes": ["Through its 10 O, Ca1 shares faces with 3 Ca and 4 V, edges with 1 Ca, 2 La and 4 V, and corners with 8 Ca. Through its 12 O, Ca2 shares faces with 5 Ca and 8 V, an edge with 1 Ca, and corners with 4 Ca and 6 La. Through its 10 O, Ca3 shares faces with 2 Ca, 2 La and 4 V, edges with 2 La and 4 V, and corners with 8 Ca. Through its 10 O, La shares faces with 2 Ca and 4 V, edges with 4 Ca and 4 V, and corners with 6 Ca and 4 La. Through its 6 O, each V shares faces with 4 Ca and 1 La, edges with 2 Ca and 1 La, and corners with 6 V (V–O–V 155 to 161°).", "The relaxed crystal is itself among the listed phases, one built by analogy with a form of Ca₃YTi₄O₁₂.", "Occupations of the d shells' natural orbitals, out of 1 for each spin, with U = 1 eV on V: V1, majority 0.95, 0.44, 0.34, 0.27, 0.25 and minority 0.29, 0.26, 0.18, 0.15, 0.13; V2, majority 0.95, 0.45, 0.33, 0.27, 0.25 and minority 0.29, 0.26, 0.17, 0.15, 0.13.", "The electrons with a U may settle in several states, and this is the lowest that a search found in this cell.", "The crystal comes out as a metal with its U, which suits insulators: a U favours moments, and an order of charges or orbitals that would open a gap can be missed."]}, "run_times": {"relaxation_and_ground_state": ["The learned potential PET-OMat, first guess at the structure, which DFT may not use (20 atoms): 10 s on 4 vCPUs (AMD EPYC).", "r²SCAN+U single point, 5 runs (20 atoms): from 19 s (24 k-points, spin-polarised, light settings) to 45 s (36 k-points, spin-polarised) on 4 vCPUs (AMD EPYC), summing to 2.4 min.", "r²SCAN+U single point, 39 runs (spin-polarised): from 21 s (20 atoms, 108 k-points, light settings) to 1.8 min (20 atoms, 392 k-points) on 16 vCPUs, summing to 25 min.", "r²SCAN+U search for the lowest filling of the orbitals, 2 runs (20 atoms, 12 k-points, spin-polarised, light settings): 22 s to 3.5 min each on 4 vCPUs (AMD EPYC).", "r²SCAN+U relaxation, 3 runs (spin-polarised): from 72 s (20 atoms, 180 k-points, 8 steps) to 3.2 min (40 atoms, 96 k-points, 7 steps) on 16 vCPUs (AMD EPYC), summing to 6.2 min.", "r²SCAN+U single point with band energies (20 atoms, 392 k-points, bands at 436 k-points, spin-polarised): 2.5 min on 16 vCPUs (AMD EPYC).", "Together these used 9.4 vCPU-hours."]}}